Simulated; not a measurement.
{"formula": "CaYPt2In4", "space_group": "Amm2", "property": "plasma frequency and Fermi velocity", "method": {"name": "r²SCAN", "program": "The DFT code and BoltzTraP2 26.3.1", "known_error": "In our tests on 28 metals, its plasma frequencies missed the measured ones by 13% in the median and were mostly too high, most of all in the magnets Fe and FeSn, at 1.7 and 2.6 times the measured."}, "notes": ["BoltzTraP2 interpolated the bands from 1400 irreducible k-points. The sums over the Fermi surface are at 300 K, without spin–orbit coupling. The plasma frequency is Drude's, unscreened. All electrons are taken to have one mean free path λ, which isn't calculated. Correlations that make electrons heavier are left out."], "values": {"plasma_frequency_eV": 4.34, "rms_fermi_velocity_1e5_m_per_s": 6.24, "resistivity_times_mean_free_path_1e-16_ohm_m2": 17.3, "lowest_plasma_frequency_eV": 4.02, "highest_plasma_frequency_eV": 4.68, "resistivity_times_mean_free_path_along_best_axis_1e-16_ohm_m2": 15.2, "resistivity_times_mean_free_path_along_worst_axis_1e-16_ohm_m2": 19.4}, "structure": {"cell": {"a": 7.688, "b": 4.421, "c": 10.507}, "sites": [["Ca", "2a", 0, 0, 0], ["Y", "2b", 0.5, 0, 0.1411], ["Pt", "2a", 0, 0, 0.2845], ["Pt", "2b", 0.5, 0, 0.8559], ["In", "4c", 0.1995, 0, 0.7117], ["In", "4c", 0.3003, 0, 0.4299]], "relaxed_in": "r²SCAN", "starting_structure": "a calculated one from the Open Quantum Materials Database"}, "ground_state": {"method": "r²SCAN", "program": "dft", "energy_above_hull_meV_per_atom": 8, "magnetic_order": "none"}, "notes_on_the_results": {"notes": ["The plasma frequency is 4.68 eV along b, 4.29 along a and 4.02 along c, with a root mean square of 4.34. On their own k-mesh, these sums have 0.41 states per eV and atom at the Fermi level.", "The resistivity times λ is 15.2 × 10⁻¹⁶ Ω m² along b, 17.9 along a and 19.4 along c, with a harmonic mean of 17.3."]}, "run_times": {"this_property": ["r²SCAN single point with band energies (8 atoms, 240 k-points, bands at 90 k-points): 33 s on 4 vCPUs (AMD EPYC).", "r²SCAN single point with band energies, 6 runs (8 atoms, 240 k-points): from 16 s (bands at 505 k-points) to 31 s (bands at 1,400 k-points) on 16 vCPUs (AMD EPYC), summing to 2.3 min.", "BoltzTraP2, band interpolation and Boltzmann transport, 4 runs (8 atoms): from 6 s (4 bands, 90 irreducible k-points) to 20 s (5 bands, 1,400 irreducible k-points) on 4 vCPUs (AMD EPYC), summing to 42 s.", "Together these used 42 vCPU-minutes."]}}